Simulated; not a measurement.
{"reaction": "Ru(MeCp)(dmpd) → Ru(dmpd) + MeCp", "what": "Loss of MeCp from (2,4-dimethylpentadienyl)(methylcyclopentadienyl)ruthenium as a radical, in the gas", "ligands": {"MeCp": "methylcyclopentadienyl", "dmpd": "2,4-dimethylpentadienyl"}, "about": "Each species is calculated as one uncharged molecule in vacuum, in its lowest form found, whatever its form in a real solid, liquid or vapour. Molecules are chosen to fill series, and some have never been made.", "series": ["Loss of X from Ru(dmpd)X as a radical, in the gas"], "method": {"program": "The DFT code, in Gaussian basis sets, with all electrons and scalar relativity (X2C).", "structures": "Shapes, conformers and spins were searched with the learned potential OrbMol-v2. The lowest few of each spin were then relaxed in PBE0-D3(BJ), which also gave the harmonic vibrations. That used x2c-TZVPPall on C and H, and the energies' basis on other atoms.", "energies": "Single points on those structures, each with a search for lower electronic states, in x2c-TZVPPall (quadruple zeta from K on) with added diffuse functions, and with no counterpoise correction. Open shells are unrestricted, and so is a singlet where that lowers it. Each species has the spin that is lowest in ωB97M-V, which is the main method. ωB97M(2) is a double hybrid. Its second-order term can fail badly for a partly filled d shell, above all in the first row.", "CCSD(T)": "On restricted Hartree–Fock orbitals, in x2c-TZVPPall, plus MP2's change on going to x2c-QZVPPall with added diffuse functions. Hf to Hg instead have cc-pwCVTZ-PP and cc-pwCVQZ-PP, with core potentials. The valence is correlated, with any shells just under it, and the rest is frozen. It isn't extrapolated to a complete basis.", "thermal_terms": "An ideal gas at 1 bar, of rigid rotors with PBE0-D3(BJ)'s unscaled harmonic vibrations. The entropy of modes under about 100 cm⁻¹ is damped by Grimme's formula. Only one conformer counts, so entropies and free energies of floppy molecules are rough. All the methods share these terms, and the spin–orbit shift.", "charges_and_bond_orders": "Intrinsic charges and spin populations come from the DFT code's own form of intrinsic atomic orbitals, and bond orders are Wiberg–Mayer indices in similar orbitals.", "spin_orbit_coupling": "Its shift is that of self-consistent two-component PBE0, in a triple-zeta basis with spin–orbit core potentials on heavy atoms. A light degenerate radical has its first-order lowering instead, and a free F, Cl or Br atom has its hydride's shift plus that lowering (an atom's from the DFT code's built-in PBE atom)."}, "check_against_measurements": "This reaction counts as unchecked, as the check had too few cases like it. On 30 measured transition metals' bond enthalpies (nearly all to F, Cl or methyl, and none of them to Zr or Hf), ωB97M-V is off by a mean of 18 kJ/mol (4.8%), and passes the marks that were set beforehand.", "check_of_the_search": "Of 139 random reactions that were searched again, with 2.5 times the effort and other random starts, 0 of 263 species and 2 of 32 saddles came out over 4 kJ/mol lower. The largest fall in a barrier was 41 kJ/mol (13%). The reaction enthalpies moved by a mean of 0.1 kJ/mol (0.04%). That leaves out 1 whose repeat hadn't ended.", "doubts": ["Some of these results are doubtful; see the notes after them."], "products_less_reactants": {"enthalpy_at_298_K_kJ_per_mol": {"ωB97M-V": 523.1, "PBE0-D3(BJ)": 509.0, "r²SCAN-D4": 499.9, "ωB97M(2)": 573.4, "CCSD(T)": 552.1}, "agreement": "The 5 values agree on its sign. They span 73 kJ/mol, or 14% of ωB97M-V's.", "its_parts_kJ_per_mol": {"ωB97M-V electronic energy": 540.7, "spin–orbit shift": -1.0, "PBE0-D3(BJ) zero-point energy": -20.7, "heating to 298 K": 4.1}, "PBE0-D3(BJ)_entropy_at_298_K_J_per_mol_K": 230, "ωB97M-V_Gibbs_energy_at_1_bar_kJ_per_mol": {"298 K": 455, "500 K": 408, "700 K": 361}, "D3(BJ)_dispersion's_part_of_PBE0's_value_kJ_per_mol": 24.4}, "the_broken_bond_in_PBE0-D3(BJ)": {"ligand": "MeCp", "binds": "by 5 of its 5 possible donor atoms", "distances_Å": {"Ru–C": [2.165, 2.178, 2.202, 2.228, 2.233]}, "sum_of_those_bonds'_orders": 1.51, "ligand's_intrinsic_charge_e": -0.29, "ligand's_Bader_charge_e": -0.28, "electronic_energy_to_part_the_unrelaxed_fragments_kJ_per_mol": 565, "their_relaxation_afterwards_kJ_per_mol": {"the rest": -16, "the ligand": -20}}, "ceilings_on_the_rate": {"method": "A rough ceiling, as no path was searched: the equilibrium constant, times the rate at which the two products would rejoin if every collision of hard spheres 5 Å across did so, and at most kT/h. A barrier to rejoining, a change of spin or the need to line up makes the real rate lower, perhaps by powers of ten. It's the forward rate alone, in the high-pressure limit, so a small molecule at a reactor's pressure can be far slower, and a surface far faster. The rates aren't checked against measurements, and an error of 10 kJ/mol changes one 8-fold at 300 °C. The methods share their entropies, whose error can be tenfold too, and isn't in the spread.", "200 °C": {"log10_of_the_rate_per_s": {"ωB97M-V": -36.0, "PBE0-D3(BJ)": -34.4, "r²SCAN-D4": -33.4, "ωB97M(2)": -41.5, "CCSD(T)": -39.2}, "spread_across_methods_in_powers_of_ten": 8.1, "in_ωB97M-V": {"set_by": "the products' parting", "ΔH_kJ_per_mol": 523, "log10_of_the_prefactor_of_exp(−ΔH/RT)_per_s": 21.7}}, "300 °C": {"log10_of_the_rate_per_s": {"ωB97M-V": -25.9, "PBE0-D3(BJ)": -24.6, "r²SCAN-D4": -23.8, "ωB97M(2)": -30.5, "CCSD(T)": -28.6}, "spread_across_methods_in_powers_of_ten": 6.7, "in_ωB97M-V": {"set_by": "the products' parting", "ΔH_kJ_per_mol": 522, "log10_of_the_prefactor_of_exp(−ΔH/RT)_per_s": 21.6}}, "400 °C": {"log10_of_the_rate_per_s": {"ωB97M-V": -18.9, "PBE0-D3(BJ)": -17.8, "r²SCAN-D4": -17.1, "ωB97M(2)": -22.8, "CCSD(T)": -21.1}, "spread_across_methods_in_powers_of_ten": 5.7, "in_ωB97M-V": {"set_by": "the products' parting", "ΔH_kJ_per_mol": 521, "log10_of_the_prefactor_of_exp(−ΔH/RT)_per_s": 21.6}}}, "species": [{"species": "Ru(MeCp)(dmpd)", "name": "(2,4-dimethylpentadienyl)(methylcyclopentadienyl)ruthenium", "formula": "C13H18Ru", "spin": "singlet", "spins_tried": ["singlet", "triplet", "quintet"], "starts_relaxed": {"by the learned potential": 46, "by DFT, until clearly higher": 8}, "in_PBE0-D3(BJ)": {"bonds_to_the_centre": [{"ligand": "MeCp", "count": 1, "binds": "by 5 of its 5 possible donor atoms", "distances_Å": {"Ru–C": [2.165, 2.178, 2.202, 2.228, 2.233]}, "sum_of_those_bonds'_orders": 1.51, "ligand's_intrinsic_charge_e": -0.29}, {"ligand": "dmpd", "count": 1, "binds": "by 5 of its 5 possible donor atoms", "distances_Å": {"Ru–C": [2.147, 2.148, 2.153, 2.153, 2.172]}, "sum_of_those_bonds'_orders": 2.09, "ligand's_intrinsic_charge_e": -0.37}], "angles_degrees": {"MeCp–Ru–dmpd": [174]}, "centre's_charge_e": {"intrinsic": 0.66, "Bader": 0.68}, "dipole_moment_D": 1.22, "highest_filled_level_eV": -5.68, "orbital_gap_eV": 5.47, "zero_point_energy_kJ_per_mol": 718.9, "entropy_at_298_K_J_per_mol_K": 494, "strongest_harmonic_infrared_bands_[cm⁻¹,km/mol]": [[824, 33], [3039, 71], [3047, 33], [3107, 35], [3131, 86]], "atoms_Å": "Ru 0.000 0.000 0.000; C -1.051 -1.895 -0.540; C 0.285 -1.929 -1.022; C 0.705 -2.120 -2.438; C 1.154 -1.828 0.109; C 0.338 -1.732 1.277; C -1.021 -1.776 0.874; H -1.938 -1.945 -1.155; H 1.666 -1.642 -2.629; H 0.806 -3.183 -2.669; H -0.027 -1.699 -3.128; H 2.231 -1.866 0.081; H 0.696 -1.647 2.292; H -1.879 -1.722 1.526; C 0.966 1.517 1.184; C -0.441 1.739 1.180; C -1.222 1.721 2.461; C -1.164 1.834 -0.042; C -0.654 1.547 -1.339; C -1.640 1.351 -2.455; C 0.733 1.304 -1.548; H 1.380 1.228 2.146; H 1.638 2.131 0.603; H -2.249 1.382 2.312; H -1.254 2.724 2.897; H -0.744 1.066 3.190; H -2.244 1.900 0.044; H -1.278 0.597 -3.155; H -2.620 1.042 -2.088; H -1.764 2.282 -3.016; H 0.979 0.866 -2.512; H 1.489 1.987 -1.190"}}, {"species": "Ru(dmpd)", "name": "(2,4-dimethylpentadienyl)ruthenium", "formula": "C7H11Ru", "spin": "doublet", "⟨S²⟩_in_ωB97M-V": 0.757, "spins_tried": ["doublet", "quartet", "sextet"], "electronic_energies_of_other_low_spins_over_this_one_kJ_per_mol": {"quartet": {"ωB97M-V": 29.6, "PBE0-D3(BJ)": 23.1, "r²SCAN-D4": 23.8, "ωB97M(2)": 49.8}}, "starts_relaxed": {"by the learned potential": 38, "by DFT, until clearly higher": 3}, "in_PBE0-D3(BJ)": {"bonds_to_the_centre": [{"ligand": "dmpd", "count": 1, "binds": "by 5 of its 5 possible donor atoms", "distances_Å": {"Ru–C": [2.037, 2.064, 2.111, 2.191, 2.217]}, "sum_of_those_bonds'_orders": 2.72, "ligand's_intrinsic_charge_e": -0.4}], "centre's_charge_e": {"intrinsic": 0.39, "Bader": 0.4}, "centre's_intrinsic_spin_population": 0.86, "dipole_moment_D": 1.85, "highest_filled_level_eV": -4.22, "orbital_gap_eV": 2.62, "zero_point_energy_kJ_per_mol": 417.2, "entropy_at_298_K_J_per_mol_K": 403, "strongest_harmonic_infrared_bands_[cm⁻¹,km/mol]": [[1016, 30], [3035, 64], [3060, 28], [3098, 24], [3123, 34]], "atoms_Å": "Ru 0.000 0.000 0.000; C -1.075 0.772 1.645; C -1.693 1.112 0.398; C -3.087 0.622 0.114; C -1.045 1.838 -0.669; C 0.339 2.012 -0.799; C 0.912 2.451 -2.113; C 1.204 1.616 0.296; H -1.667 0.120 2.282; H -0.471 1.477 2.204; H -3.301 -0.286 0.679; H -3.816 1.377 0.425; H -3.247 0.421 -0.947; H -1.643 2.010 -1.559; H 1.804 1.871 -2.359; H 1.222 3.500 -2.063; H 0.196 2.346 -2.929; H 1.105 2.084 1.271; H 2.253 1.491 0.016"}}, {"species": "MeCp", "name": "methylcyclopentadienyl radical", "formula": "C6H7", "smiles": "CC1=CC=C[CH]1", "spin": "doublet", "⟨S²⟩_in_ωB97M-V": 0.765}], "notes_on_the_results": {"doubts": ["ωB97M-V's reaction energy is 29 kJ/mol below CCSD(T)'s 570 (both electronic), so the main value is unsure.", "The reaction energy by ωB97M(2) lies 50 kJ/mol outside the range of ωB97M-V, PBE0-D3(BJ) and r²SCAN-D4. Either side may be wrong, as where one determinant describes a species badly."]}, "run_times": ["search over shapes, conformers and spins, with the learned potential OrbMol-v2, 3 runs (13 to 32 atoms): 31 to 265 s each on 4 vCPUs (AMD EPYC).", "PBE0-D3(BJ) relaxations and vibrations, in the DFT code (32 atoms): 1,145 s on 16 vCPUs (AMD EPYC).", "single points in four functionals, with PBE0's charges and bond orders, in the DFT code (32 atoms): 287 s on 16 vCPUs (AMD EPYC).", "PBE0-D3(BJ) relaxations and vibrations, in the DFT code (19 atoms): 634 s on 8 vCPUs (AMD EPYC).", "single points in four functionals, with PBE0's charges and bond orders, in the DFT code, 2 runs (19 atoms): 299 to 343 s each on 8 vCPUs (AMD EPYC).", "PBE0-D3(BJ) relaxations and vibrations, in the DFT code (13 atoms): 57 s on 4 vCPUs (AMD EPYC).", "single points in four functionals, with PBE0's charges and bond orders, in the DFT code (13 atoms): 67 s on 4 vCPUs (AMD EPYC).", "PBE0 single points without and with spin–orbit coupling, in the DFT code (32 atoms): 49 s on 16 vCPUs (AMD EPYC).", "CCSD(T) in a triple-zeta basis, and MP2 in a quadruple-zeta one, in the DFT code, 2 runs (19 to 32 atoms): 120 to 127 s each on one H200.", "PBE0 single points without and with spin–orbit coupling, in the DFT code (19 atoms): 98 s on 8 vCPUs (AMD EPYC).", "PBE0 single points without and with spin–orbit coupling, in the DFT code (13 atoms): 19 s on 4 vCPUs (AMD EPYC).", "CCSD(T) in a triple-zeta basis, and MP2 in a quadruple-zeta one, in the DFT code (13 atoms): 118 s on 16 vCPUs (AMD EPYC).", "PBE0-D3(BJ) single points of the two unrelaxed fragments, in the DFT code (19 atoms): 23 s on 8 vCPUs (AMD EPYC)."]}